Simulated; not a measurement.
{"formula": "CoAl5", "space_group": "Pmma", "property": "plasma frequency and Fermi velocity", "method": {"name": "r²SCAN", "program": "The DFT code and BoltzTraP2 26.3.1", "known_error": "In our tests on 28 metals, its plasma frequencies missed the measured ones by 13% in the median and were mostly too high, most of all in the magnets Fe and FeSn, at 1.7 and 2.6 times the measured."}, "notes": ["BoltzTraP2 interpolated the bands from 501 irreducible k-points. The sums over the Fermi surface are at 300 K, without spin–orbit coupling. The plasma frequency is Drude's, unscreened. All electrons are taken to have one mean free path λ, which isn't calculated. Correlations that make electrons heavier are left out.", "The remaining notes are on the crystal's structure and ground state.", "r²SCAN puts the magnetic metals Cr, Fe and Co too low in energy beside many of their compounds, so one that has been made can seem unstable, most of all where that element is among its competing phases."], "caution": "The crystal's structure or ground state is in some doubt; see the notes after the results.", "values": {"plasma_frequency_eV": 5.31, "rms_fermi_velocity_1e5_m_per_s": 7.84, "resistivity_times_mean_free_path_1e-16_ohm_m2": 14.4, "lowest_plasma_frequency_eV": 4.31, "highest_plasma_frequency_eV": 6.13, "resistivity_times_mean_free_path_along_best_axis_1e-16_ohm_m2": 11.2, "resistivity_times_mean_free_path_along_worst_axis_1e-16_ohm_m2": 21.6}, "structure": {"cell": {"a": 7.74, "b": 3.785, "c": 6.291}, "sites": [["Co", "2e", 0.25, 0, 0.2097], ["Al", "2a", 0, 0, 0], ["Al", "2e", 0.25, 0, 0.5856], ["Al", "2f", 0.25, 0.5, 0.9318], ["Al", "4j", 0.066, 0.5, 0.3083]], "relaxed_in": "r²SCAN", "starting_structure": "a calculated one from the Alexandria database"}, "ground_state": {"method": "r²SCAN", "program": "dft", "energy_above_hull_meV_per_atom": 79, "magnetic_order": "none"}, "notes_on_the_results": {"notes": ["The plasma frequency is 6.13 eV along b, 5.35 along c and 4.31 along a, with a root mean square of 5.31. On their own k-mesh, these sums have 0.27 states per eV and atom at the Fermi level.", "The resistivity times λ is 11.2 × 10⁻¹⁶ Ω m² along b, 13.8 along c and 21.6 along a, with a harmonic mean of 14.4.", "The remaining notes are on the crystal's structure and ground state.", "Another structure of this formula, one from Alexandria in space group I4/mcm, lies 49 meV per atom below the crystal."]}, "run_times": {"this_property": ["r²SCAN single point with band energies, 5 runs (12 atoms, 240 k-points): from 7 s (bands at 84 k-points) to 11 s (bands at 320 k-points) on 16 vCPUs (AMD EPYC), summing to 43 s.", "BoltzTraP2, band interpolation and Boltzmann transport, 3 runs (12 atoms): from 7 s (7 bands, 84 irreducible k-points) to 9 s (8 bands, 501 irreducible k-points) on 4 vCPUs (AMD EPYC), summing to 23 s.", "Together these used 13 vCPU-minutes."]}}